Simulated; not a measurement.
{"formula": "BaSrGaGe", "space_group": "Amm2", "property": "optical response and colour of a metal", "method": {"name": "r²SCAN", "program": "dft", "known_error": "In our tests on 21 metals, its reflectance near 633 nm missed the measured one by 4 percentage points in the median, but by 19 to 28 in copper, TiN and AuAl₂, and in an earlier test by 38 in VN."}, "notes": ["The spectrum is that of independent particles, without local fields or spin–orbit coupling. The free electrons' damping isn't calculated, but taken as 0.1 eV. The transitions between bands are smeared by 0.1 eV, and their lifetimes, which would smooth peaks and dips, are left out.", "A reflectance is a flat surface's at normal incidence, and the colour is that of its mirror reflection in daylight. They and ε are means over polarisations. The film is free-standing and has that mean ε, and the sunlight is AM1.5G. The sphere is far smaller than the wavelength, and a value for a range is a mean over photon energy. The dip is the lowest clear local minimum from 390 to 750 nm, and its place is only rough.", "The lowest plasmon is taken as the first energy at which ε₁ rises through zero with an ε₂ under 2, or under 5 if that zero is sharp. The strongest peak of energy loss can lie far higher. Over 8 eV ε₁ often grazes zero, so the plasmon can be many eV wide, and another zero could have counted. Its energy hasn't been tested against measurement."], "structure": {"cell": {"a": 4.339, "b": 4.827, "c": 12.409}, "sites": [["Ba", "2a", 0, 0, 0], ["Sr", "2b", 0.5, 0, 0.2756], ["Ga", "2a", 0, 0, 0.7076], ["Ge", "2b", 0.5, 0, 0.5848]], "relaxed_in": "r²SCAN", "starting_structure": "a calculated one from the Alexandria database"}, "values": {"unscreened_plasma_energy_of_free_electrons_eV": 1.99, "least_unscreened_plasma_energy_over_polarisations_eV": 0.73, "polarisation_of_plasmon_and_onset": "along b", "lowest_plasmon_eV": 10.78, "interband_onset_eV": null, "reflectance_percent": {"450 nm": 40, "550 nm": 42, "633 nm": 42, "650 nm": 42}, "permittivity_at_633_nm": {"ε1": 8.1, "ε2": 14}, "dip_in_reflectance": {"wavelength_nm": 450, "reflectance_percent": 40}, "interband_ε2": {"0.5 eV": 5.6, "0.75 eV": 7.5, "1 eV": 12, "1.25 eV": 13, "1.5 eV": 12, "2 eV": 14, "3 eV": 13, "5 eV": 5.3}, "colour_CIELAB": {"L*": 71, "a*": -3, "b*": 1, "C*": 3}, "sunlight_absorbed_by_an_opaque_piece_percent": 57, "daylight_through_a_10_nm_film_percent": 30, "width_of_hyperbolic_range_eV": 0.18, "absorption_of_a_small_sphere_in_water_um2_per_um3": {"400 to 700 nm": 15, "700 to 1350 nm": 5.3}, "mean_interband_ε2_from_800_to_2500_nm": 11}, "ground_state": {"method": "r²SCAN", "program": "dft", "energy_above_hull_meV_per_atom": 45, "magnetic_order": "none"}, "notes_on_the_results": {"notes": ["The free electrons' plasma energy is 1.99 eV (1.8 along a, 2.9 along b and 0.7 along c). The plasmon is given for light polarised along b, where the crystal conducts best. That polarisation's ε₁ first rises through zero at 0.98 eV, but with an ε₂ of 7.4 that is too damped to count as a plasmon. The lowest zero that is sharp, or has little loss, is the plasmon at 10.78 eV.", "Up to 8 eV, the mean ε₂ of the transitions between bands has a local peak of 15 at 2.3 eV. For light polarised along b, the ε₂ of the transitions between bands is already over 1 at 0.3 eV, the lowest energy that is looked at, so no onset is given. A clear window, in which it stays under 1 just above the plasmon, is looked for only where the plasmon lies under 5 eV.", "At 633 nm, by axis, ε is 4.7 + 19i along a, 4.1 + 7.9i along b and 15 + 17i along c. Depending on the polarisation, it reflects 49% along a, 32% along b and 46% along c, a contrast of 17 points.", "The absorption of a small sphere of it in water has no strong, clear peak between 0.5 and 5 eV, but rises to 85 μm² per μm³ by 5 eV. The sphere's plasmon needs ε₁ near −3.5 and a small ε₂.", "From 0.3 eV, the lowest energy that is looked at, to 0.48 eV the crystal is hyperbolic: ε₁ is negative for one polarisation and positive for another, and in both larger in size than ε₂. The loss matters least at 0.30 eV, where ε is −4.8 + 11i along a, −63 + 30i along b and 14 + 2.6i along c. Its upper end is set by the negative ε₁, and just beyond it ε is −15 + 16i along b."]}, "run_times": {"this_property": ["r²SCAN single point with independent-particle optics (4 atoms, 480 k-points, 240-point k-mesh for the optics, 70 bands, k·p interpolation between the k-points): 55 s on 4 vCPUs (AMD EPYC)."]}}